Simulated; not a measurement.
{"formula": "TlTmTe2", "space_group": "R-3m", "property": "lattice thermal conductivity", "of": {"temperature_K": 600}, "method": {"name": "the phonons' Boltzmann equation with three-phonon, four-phonon and isotope scattering, and wave-like tunnelling between branches, on forces from r²SCAN+rVV10", "program": "Our DFT code, phono3py 4.13 and FourPhonon 1.3, with our own scripts for the force constants", "known_error": "In our tests near 300 K, some in PBEsol, crystals that were too anharmonic for this method or had imaginary modes came out at 0.3 to 4 times the measured value."}, "notes": ["The crystal is taken as perfectly ordered, and any mixing of its elements on one kind of site, as in a solid solution, would usually lower the conductivity, and greatly if their masses differ widely.", "Wavevectors q are in the reciprocal axes of the conventional cell.", "The vibrations are calculated without spin–orbit coupling, which can shift them with such heavy atoms.", "Our tests of these vibrations against measurement had no crystal with a partly filled 4f shell in the core.", "The remaining notes are on the crystal's structure and ground state.", "Tm is calculated as trivalent, with its 4f electrons held in the core, so their moment and levels are left out. Its PAW file is pslibrary's, regenerated with an added f projector that was set by agreement with VASP.", "Tm's empty 4f level may really lie below the conduction band, and narrow the gap.", "Without spin–orbit coupling, a narrow gap in r²SCAN+rVV10 of a compound of Sb, Te, Hg or Tl can be too wide as well as too narrow.", "With spin–orbit coupling a gap in r²SCAN+rVV10 is usually too narrow, so it needn't be nearer the real one than the gap without.", "The ground state's values with spin–orbit coupling are our DFT code's without it, plus the changes that VASP finds in r²SCAN, since our DFT code can't add it with our PAW files that hold 4f electrons in the core."], "caution": "Some of these results are doubtful; see the notes after them.", "structure": {"cell": {"a": 4.355, "c": 24.28}, "sites": [["Tl", "3a", 0, 0, 0], ["Tm", "3b", 0, 0, 0.5], ["Te", "6c", 0, 0, 0.2373]], "relaxed_in": "r²SCAN+rVV10", "starting_structure": "a calculated one from the Materials Project"}, "values": {"conductivity_W_per_m_K": null}, "ground_state": {"method": "r²SCAN+rVV10", "program": "our DFT code", "energy_above_hull_meV_per_atom": 0, "magnetic_order_without_4f_moments": "none"}, "notes_on_the_results": {"notes": ["The conductivity isn't settled, since in displacements as large as thermal motion's at 600 K the cubic forces are 31.4% of the harmonic ones, and we trust force constants of the lattice at rest only up to 30%. Its phonons' widths are on average 7.3% of their frequencies. The fitted force constants give no imaginary phonon.", "The solution itself came to 0.64 W/(m K), as a mean over directions. That and the figures below may be far off, and count as no values. In our tests, crystals that were too anharmonic mostly came out at 0.4 to 0.9 times their measured conductivities, but CuI at 4 times. The force constants were fitted to the forces in 108 randomly displaced supercells, with Born charges found by perturbation theory in our DFT code with r²SCAN.", "By direction, the solution came to 0.67 W/(m K) in the plane of a and b, and 0.57 along c.", "The heat capacity is 1.24 MJ/(m³ K). In displacements as large as classical thermal motion's, the cubic forces are 31% of the harmonic ones. The strongest bonds set that figure, which says little of a loosely held atom. Over all the modes, most of which carry little heat, the phonons' widths are on average 7.3% of their frequencies, and would be 4.8% without four-phonon scattering. Four-phonon collisions make 27% of the scattering of those that carry the heat.", "Half of the heat is carried by phonons below 28 cm⁻¹, and nine tenths below 101, in a spectrum that reaches 161. Half is carried by free paths of over 7.2 nm, in modes that hold 1.8% of the heat capacity. Half is carried by phonons that are faster than 1.4 km/s, and half by those that live longer than 4.6 ps. These medians follow whichever modes still carry the heat, so more scattering can raise them.", "By frequency, in steps of 20 cm⁻¹ from zero, the shares of the heat are 34, 39, 8, 7, 1, 4 and 5%, with 1% above 140. By branch, counted from the lowest at each wavevector, the first 6 carry 33, 25, 17, 4, 6 and 5%, and the other 6 together 11%.", "These are the 8 modes with the largest shares of the heat on this mesh of 3,969 wavevectors, each with its number of equivalent wavevectors, its frequency, speed and lifetime, and their joint share: branch 3 at q = (1/21, 0, 0), ×6, 12 cm⁻¹, 3.1 km/s, 27 ps, 4.0%; branch 1 at q = (0, 1/21, 1/3), ×6, 9 cm⁻¹, 1.6 km/s, 89 ps, 3.2%; branch 2 at q = (1/21, 0, 1/3), ×6, 10 cm⁻¹, 1.8 km/s, 70 ps, 3.2%; branch 3 at q = (0, 0, 1/3), ×2, 13 cm⁻¹, 2.8 km/s, 49 ps, 2.4%; branch 2 at q = (1/21, 0, 0), ×6, 7 cm⁻¹, 2.0 km/s, 41 ps, 2.4%; branch 1 at q = (1/21, 0, 1/3), ×6, 9 cm⁻¹, 1.4 km/s, 64 ps, 1.8%; branch 2 at q = (1/21, 1/21, 1/3), ×12, 14 cm⁻¹, 2.0 km/s, 18 ps, 1.6%; branch 1 at q = (1/21, 0, 0), ×6, 7 cm⁻¹, 2.0 km/s, 23 ps, 1.4%. The modes nearest Γ also stand for the longer waves that the mesh misses, so their shares, and those of the lowest frequencies, depend on the mesh. The four-phonon rates are sampled at random, so the lifetime and share of a mode that is scattered mostly that way can be far off.", "It would be 39% higher without four-phonon scattering, the same with one isotope of each element, and 1% lower by relaxation times, which treat every collision as resisting the flow. Tunnelling between modes gives 17% of it, or 0.11 W/(m K), which is left out of the shares of the heat above. Our own correction for the longest sound waves, which phono3py's mesh samples poorly, gives 7% of the conductivity. In grains of 100 nm, whose walls scatter every phonon, it is 0.55 W/(m K), or 86% as much. That includes 0.11 W/(m K) of tunnelling, which was calculated again with the walls' scattering added to the modes' widths. Of the heat in those grains, tunnelling aside, half is carried below 31 cm⁻¹ and nine tenths below 112, and the lowest three branches carry 69%. With tunnelling, the conductivity within such a grain is 0.59 W/(m K) along a, 0.59 along b and 0.45 along c. Tunnelling isn't calculated again for the mean values without four-phonon scattering and with one isotope of each element, but is held at 0.11 W/(m K).", "By the fitted force constants, the lowest optical mode at Γ is 43 cm⁻¹, moving the atoms mostly perpendicular to c, with 67% of its kinetic energy on Tl, 18% on Tm and 15% on Te; and the lowest mode of the waves that double the cell, at q = (0, 1/2, 1), is 31 cm⁻¹, moving the atoms mostly perpendicular to c, with 79% of its kinetic energy on Tl and 13% on Te. Under 40 cm⁻¹ the fit can be off by tens of cm⁻¹, and can hide a weak instability. A mode can be low because its atoms are heavy, so these shares needn't show which atom is held most loosely.", "At 600 K its phonons are strongly damped. Heat then also shifts their frequencies, which is left out, and can change the value by a third or more. The 4f levels of Tm, which scatter phonons and hold heat in a real crystal, are left out.", "A separate calculation of its harmonic spectrum, by frozen waves, found no imaginary mode at its own wavevectors.", "The remaining notes are on the crystal's structure and ground state.", "The ground state's band edges weren't searched for again with spin–orbit coupling, so its gap with that may be too wide."]}, "run_times": {"this_property": ["Drawing of randomly displaced supercells: 1 s on 4 vCPUs (Intel Xeon).", "Our DFT code, r²SCAN+rVV10 single point, 58 runs: from 10 s (32 atoms, 6 k-points) to 22 s (32 atoms, 18 k-points) on 16 vCPUs (AMD EPYC), summing to 14 min.", "Our DFT code, r²SCAN+rVV10 single point, 54 runs: from 11 s (16 atoms, 12 k-points) to 28 s (24 atoms, 2×2×2 k-mesh) on 4 vCPUs (AMD EPYC), summing to 18 min.", "Our DFT code, r²SCAN DFPT permittivity and Born charges with their ground state (4 atoms, 108 k-points, 864-point k-mesh for the field's response in a reduced basis, 1,176-point k-mesh for the sum of the electric susceptibility): 1.9 min on 4 vCPUs (AMD EPYC).", "phono3py and FourPhonon, phonon Boltzmann transport with three-phonon scattering and randomly sampled four-phonon processes, after a fit of force constants to given forces (4 atoms, 3,969 three-phonon q-points): 3.0 min on 16 vCPUs (AMD EPYC).", "Together these used 5.8 vCPU-hours."]}}